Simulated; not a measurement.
{"stack": "GeO₂ on Ge(111)", "model": "The clean cell has 187 atoms and is 12.0 × 10.6 Å in the plane. It repeats 16 Å of Ge and 12 Å of amorphous GeO₂, with no vacuum. In the plane the Ge has r²SCAN's lattice constant (a = 5.677 Å). The film is one small, fully bonded network of about 3.7 g/cm³, which stands in for the glass. The channel's atoms with one, two and three bonds to O number 7, 0 and 1 at interface 1, and 7, 0 and 1 at interface 2. The cell is one of 48 networks that were annealed by switching bonds under a model of springs, with four H atoms on chosen sorts of site. The learned potential PET-MAD relaxed the lowest, and r²SCAN chose among eight for a low energy, a clean gap, a small field in the channel and a usual density. The cell was aged until 47 anneals and pushes with PET-MAD proposed nothing that r²SCAN put 0.01 eV lower. r²SCAN then relaxed its atoms and its period. A real interface has many local structures, and this is only one.", "method": "Plane-wave PAW DFT, with waves that fade out about a cutoff of 510 eV and end at 561, the one k-point (¼, ¼, ¼) and 0.01 eV of Gaussian smearing. The meta-GGA r²SCAN and the screened hybrid HSE06 each relaxed all the atoms, at a fixed lattice. A layer's band edges are calculated apart, in the same functional on a k-mesh, and lined up by the potential at its inner atoms. They are the bulk material's, and lack a thin layer's confinement, though a monolayer's are those of the lone sheet. A crystal's have r²SCAN's shift from spin–orbit coupling, which nothing else has, and a glass's lie in the tails of its bands. The edges of Ge are its own crystal's, unstrained, over the whole zone and with r²SCAN's shift from spin–orbit coupling. The edges of amorphous GeO₂ are the mean highest filled and lowest empty levels of 6 bulk cells of about 110 atoms, less any on an atom that lacks a bond. They lie in its bands' tails, lack spin–orbit coupling, and in HSE06 scatter by 0.08 and 0.06 eV. Learned potentials quenched those cells, which were picked from more for a low energy and a wide gap, and DFT relaxed them.", "known_errors": "Against 36 measured valence offsets at insulators, HSE06 was 0.73 eV off on average (36% of their size), mostly too low. That missed our marks, but beat predicting no change between like cases. Against 21 measured barriers for electrons, counted from either edge of the channel, HSE06 was 0.62 eV off on average (19% of their size). That missed our marks, but beat predicting no change between like cases. Laboratories differ by over 1 eV on several of these pairs, and many samples have an interlayer that these stacks lack. This stack's HSE06 barrier for holes from Ge into amorphous GeO₂, as a mean over its interfaces, is 0.59 eV (15%) under the median of 3 laboratories' measurements, which span 0.9 eV. So small an interface with a glass has a dipole of its own: over the unstrained models of SiO₂ on Si(001), HSE06's barrier for holes runs from 3.4 to 4.1 eV, a range of 18%. G₀W₀'s edges aren't shown to be better than the hybrids'.", "band_offsets": [{"at": "interface 1, Ge(111) under GeO₂", "from": "Ge", "into": "amorphous GeO₂", "barrier for holes, eV": {"HSE06": 3.3, "HISS": 3.8, "TASK": 2.88, "r²SCAN": 2.64}, "barrier for electrons, eV": {"HSE06": 1.22, "HISS": 1.56, "TASK": 1.62, "r²SCAN": 1.04}}, {"at": "interface 2, Ge(111) under GeO₂", "from": "Ge", "into": "amorphous GeO₂", "barrier for holes, eV": {"HSE06": 3.52, "HISS": 4.03, "TASK": 3.11, "r²SCAN": 2.84}, "barrier for electrons, eV": {"HSE06": 1.0, "HISS": 1.32, "TASK": 1.39, "r²SCAN": 0.83}}], "layers": [{"material": "Ge", "heights_angstrom": [0.0, 15.8], "bulk_gap_eV": {"HSE06": 0.67, "HISS": 0.93, "TASK": 0.73, "r²SCAN": 0.26}, "the edges' shifts by G₀W₀ from HSE06, in the bulk crystal, eV": {"valence": -0.51, "conduction": -0.39}, "HSE06's slope of an electron's energy along z, eV/nm, by a fit that is drawn towards zero where the sites scatter": 0.08}, {"material": "amorphous GeO₂", "heights_angstrom": [15.8, 27.9], "bulk_gap_eV": {"HSE06": 5.19, "HISS": 6.28, "TASK": 5.23, "r²SCAN": 3.94}, "HSE06's slope of an electron's energy along z, eV/nm, by a fit that is drawn towards zero where the sites scatter": -0.29}], "this_cell's_own_gap_at_its_k_point_eV": {"HSE06": 1.75, "HISS": 2.01, "TASK": 1.82, "r²SCAN": 1.36}, "structure_in_HSE06": {"lattice_angstrom": [[12.042, 0.0, 0.0], [-2.007, 10.429, 0.0], [0.332, 0.76, 27.855]], "symbols": ["Ge", "Ge", "Ge", "Ge", "Ge", "Ge", "Ge", "Ge", "Ge", "Ge", "Ge", "Ge", "Ge", "Ge", "Ge", "Ge", "Ge", "Ge", "Ge", "Ge", "Ge", "Ge", "Ge", "Ge", "Ge", "Ge", "Ge", "Ge", "Ge", "Ge", "Ge", "Ge", "Ge", "Ge", "Ge", "Ge", "Ge", "Ge", "Ge", "Ge", "Ge", "Ge", "Ge", "Ge", "Ge", "Ge", "Ge", "Ge", "Ge", "Ge", "Ge", "Ge", "Ge", "Ge", "Ge", "Ge", "Ge", "Ge", "Ge", "Ge", "Ge", "Ge", "Ge", "Ge", "Ge", "Ge", "Ge", "Ge", "Ge", "Ge", "Ge", "Ge", "Ge", "Ge", "Ge", "Ge", "Ge", "Ge", "Ge", "Ge", "Ge", "Ge", "Ge", "Ge", "Ge", "Ge", "Ge", "Ge", "Ge", "Ge", "H", "H", "Ge", "H", "O", "H", "Ge", "Ge", "Ge", "Ge", "Ge", "Ge", "Ge", "Ge", "Ge", "Ge", "Ge", "Ge", "Ge", "Ge", "Ge", "Ge", "Ge", "Ge", "Ge", "Ge", "Ge", "Ge", "Ge", "Ge", "Ge", "Ge", "Ge", "Ge", "O", "O", "O", "O", "O", "O", "O", "O", "O", "O", "O", "O", "O", "O", "O", "O", "O", "O", "O", "O", "O", "O", "O", "O", "O", "O", "O", "O", "O", "O", "O", "O", "O", "O", "O", "O", "O", "O", "O", "O", "O", "O", "O", "O", "O", "O", "O", "O", "O", "O", "O", "O", "O", "O", "O", "O", "O", "O", "O", "O", "O", "O", "O"], "positions_angstrom": [[4.21, 0.21, 0.8], [2.1, 3.62, 0.95], [-0.01, 7.16, 0.99], [11.92, 0.3, 0.99], [6.19, 3.69, 0.82], [10.1, 3.75, 1.14], [8.18, 7.27, 1.22], [8.14, 0.24, 1.18], [4.11, 7.22, 0.87], [0.07, 2.58, 1.84], [8.1, 2.58, 1.87], [2.1, 6.02, 1.61], [6.1, 6.03, 1.62], [4.09, 9.47, 1.8], [4.16, 2.53, 1.64], [0.03, 9.56, 1.49], [10.11, 6.03, 1.99], [8.09, 9.53, 2.06], [0.1, 2.56, 4.27], [8.1, 2.59, 4.3], [2.09, 6.02, 4.1], [6.11, 6.02, 4.12], [4.1, 9.5, 4.24], [4.13, 2.54, 4.13], [0.08, 9.54, 4.06], [10.13, 6.02, 4.4], [8.12, 9.51, 4.45], [2.12, 1.39, 5.0], [6.1, 1.39, 5.05], [4.09, 4.86, 4.95], [2.06, 8.34, 4.97], [0.13, 4.87, 5.07], [10.12, 1.44, 5.11], [6.08, 8.3, 5.07], [10.17, 8.37, 5.1], [8.06, 4.9, 5.1], [2.11, 1.39, 7.48], [6.11, 1.4, 7.5], [4.09, 4.86, 7.41], [2.08, 8.34, 7.45], [0.13, 4.86, 7.51], [10.12, 1.43, 7.53], [6.08, 8.31, 7.52], [10.14, 8.36, 7.56], [8.07, 4.89, 7.55], [4.11, 0.23, 8.29], [2.12, 3.7, 8.33], [0.1, 7.17, 8.34], [12.12, 0.26, 8.32], [6.05, 3.72, 8.33], [10.11, 3.76, 8.3], [8.09, 7.2, 8.38], [6.1, 10.65, 8.29], [4.06, 7.15, 8.3], [2.13, 10.66, 10.73], [2.14, 3.72, 10.81], [0.1, 7.15, 10.78], [10.11, 10.7, 10.77], [6.03, 3.72, 10.78], [10.1, 3.77, 10.74], [8.07, 7.2, 10.85], [6.12, 10.65, 10.73], [4.08, 7.13, 10.77], [0.07, 2.62, 11.53], [8.08, 2.57, 11.44], [2.09, 6.02, 11.71], [6.05, 6.0, 11.7], [4.12, 9.46, 11.52], [4.09, 2.49, 11.72], [0.1, 9.5, 11.43], [10.1, 6.06, 11.63], [8.11, 9.53, 11.64], [0.07, 2.65, 13.96], [8.08, 2.6, 13.84], [2.03, 6.06, 14.21], [6.02, 5.93, 14.21], [4.18, 9.43, 13.95], [4.07, 2.42, 14.24], [0.1, 9.48, 13.82], [10.07, 6.04, 14.09], [8.13, 9.54, 14.13], [1.91, 1.28, 14.74], [6.23, 1.28, 14.75], [3.94, 4.73, 15.04], [2.1, 8.48, 14.79], [-0.01, 4.91, 14.96], [10.07, 1.52, 14.67], [6.16, 8.29, 14.89], [10.19, 8.4, 14.77], [8.09, 4.81, 14.81], [8.24, 4.64, 16.32], [4.1, 7.38, -0.64], [-0.58, 5.31, 21.91], [11.19, 4.94, 23.35], [6.4, 10.86, 22.61], [8.58, 0.7, 23.52], [3.89, 9.02, 23.19], [0.42, 6.78, 25.84], [8.48, 7.34, 26.06], [11.77, 2.55, 20.39], [10.11, 1.49, 26.37], [9.54, 5.76, 19.41], [4.52, 4.6, 20.93], [5.89, 6.64, 22.85], [6.99, 1.27, 17.99], [2.91, 3.86, 18.21], [9.15, 9.8, 24.3], [0.21, 5.28, 17.4], [7.89, 10.73, 21.72], [5.64, 7.24, 17.82], [0.8, 7.91, 22.93], [0.03, 10.61, 23.95], [-1.3, 10.11, 17.34], [2.45, 7.87, 17.76], [2.46, 0.96, 19.52], [6.81, 4.36, 18.78], [4.78, 0.78, 25.28], [6.17, 5.48, 25.79], [7.36, 7.95, 20.31], [2.92, 5.07, 25.81], [10.01, 3.86, -1.28], [3.38, 2.98, 23.5], [10.17, 1.48, 17.93], [3.09, 9.86, 20.12], [8.71, 1.02, 27.27], [1.74, 10.86, 20.56], [2.08, 1.83, 23.4], [5.83, 7.79, 19.46], [9.93, 2.12, 16.34], [1.18, 4.01, 18.16], [2.36, 3.98, 27.05], [3.21, 2.17, 18.51], [6.17, 4.38, 20.4], [6.37, 5.43, 24.04], [10.89, 5.83, 18.34], [-1.36, 10.29, 24.92], [9.2, 9.98, 22.59], [8.75, 8.14, 24.56], [4.03, 9.58, 21.55], [8.6, 1.19, 18.62], [11.65, 1.33, 27.18], [1.12, 1.52, 20.46], [1.28, 10.33, 25.14], [3.96, 10.32, 24.37], [3.99, 7.19, 17.31], [0.27, 4.06, 21.03], [11.04, 2.7, 18.81], [6.27, 5.62, 17.7], [3.53, 4.84, 19.53], [-0.14, 9.99, 18.63], [4.63, 2.39, 24.58], [4.52, 5.53, 26.28], [2.77, 4.45, 24.2], [2.14, 6.62, 25.94], [9.95, 5.58, 21.07], [-0.11, 7.46, 24.35], [6.85, 0.77, 16.35], [1.27, 1.05, 16.39], [8.93, 8.38, 27.36], [3.74, 4.32, 16.76], [4.07, 10.55, 18.89], [-0.15, 5.13, 25.93], [9.96, 3.11, 25.76], [5.25, 8.05, 23.66], [1.31, 6.63, 17.44], [6.32, 2.88, 18.04], [4.55, 6.01, 21.93], [2.08, 9.03, 16.5], [10.62, 8.58, 16.51], [8.58, 7.22, 19.3], [-0.13, 7.8, 27.12], [3.97, 3.24, 21.89], [0.22, 9.53, 22.6], [6.83, 4.28, 26.89], [5.15, 0.92, 26.96], [7.97, 10.89, 24.97], [10.46, 1.9, 21.33], [6.43, 8.28, 16.67], [7.23, 7.13, 21.85], [0.44, 6.75, 21.7], [2.5, 7.98, 23.29], [2.46, 8.39, 19.41], [9.12, 10.45, 17.89], [7.65, 9.65, 20.39], [9.21, 5.78, 25.89], [6.78, 7.03, 26.31], [8.54, 4.42, 18.9]]}, "run_times": ["r²SCAN relaxation (187 atoms): 116 s on 16 vCPUs (AMD EPYC).", "r²SCAN single point with a search for lower states in the DFT code (187 atoms): 158 s on 16 vCPUs (AMD EPYC).", "HSE06 relaxation (187 atoms): 456 s on 16 vCPUs (AMD EPYC).", "HSE06 single point with a search for lower states in the DFT code (187 atoms): 43 s on one H100.", "HISS single point with a search for lower states in the DFT code (187 atoms): 71 s on one H200.", "TASK single point with a search for lower states in the DFT code (187 atoms): 157 s on 16 vCPUs (AMD EPYC)."]}